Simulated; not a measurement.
{"formula": "K4HBrCl2", "space_group": "P2/m", "property": "electric field gradients and quadrupole couplings", "method": {"name": "r²SCAN+rVV10", "program": "dft", "known_error": "In our tests on 74 crystals, 83 quadrupole couplings of various elements lay typically 10% from the measured ones, and within 25% four times in five, though small ones can be far off."}, "notes": ["The gradients are for atoms at rest. Vzz is the tensor's principal value of largest size. A coupling is the size of eQVzz/h, for the isotope's tabulated quadrupole moment Q (Stone, IAEA, INDC(NDS)-0833, 2021). A site's number counts its element's sites in the structure's order.", "Our tests had no ²H.", "The remaining notes are on the crystal's structure and ground state.", "The gap in r²SCAN+rVV10 is typically 20 to 30% too narrow, by our tests."], "structure": {"cell": {"a": 7.627, "b": 4.404, "c": 7.642, "beta": 109.4}, "sites": [["K", "2m", 0.2518, 0, 0.7649], ["K", "2n", 0.2435, 0.5, 0.2356], ["H", "1a", 0, 0, 0], ["Br", "1f", 0, 0.5, 0.5], ["Cl", "1e", 0.5, 0.5, 0], ["Cl", "1g", 0.5, 0, 0.5]], "relaxed_in": "r²SCAN+rVV10", "starting_structure": "a calculated one from the Alexandria database"}, "values": {"sites": {"K1": {"Vzz_1e21_V_per_m2": 0.6, "asymmetry": 0.01, "isotope": "39K", "quadrupole_coupling_size_MHz": 0.88, "highest_NQR_line_MHz": 0.44}, "K2": {"Vzz_1e21_V_per_m2": -0.62, "asymmetry": 0.01, "isotope": "39K", "quadrupole_coupling_size_MHz": 0.898, "highest_NQR_line_MHz": 0.449}, "H": {"Vzz_1e21_V_per_m2": -0.008, "asymmetry": 0.36, "isotope": "2H", "quadrupole_coupling_size_MHz": 0.0005, "highest_NQR_line_MHz": 0.0004}, "Br": {"Vzz_1e21_V_per_m2": 1.49, "asymmetry": 0.1, "isotope": "79Br", "quadrupole_coupling_size_MHz": 11.1, "highest_NQR_line_MHz": 5.56}, "Cl1": {"Vzz_1e21_V_per_m2": -0.55, "asymmetry": 0.17, "Vzz_axis": "at 56° to its shortest bond (to K)", "isotope": "35Cl", "quadrupole_coupling_size_MHz": 1.08, "highest_NQR_line_MHz": 0.541}, "Cl2": {"Vzz_1e21_V_per_m2": 0.65, "asymmetry": 0.15, "Vzz_axis": "at 53° to its shortest bond (to K)", "isotope": "35Cl", "quadrupole_coupling_size_MHz": 1.28, "highest_NQR_line_MHz": 0.641}}}, "ground_state": {"method": "r²SCAN+rVV10", "program": "dft", "energy_above_hull_meV_per_atom": 27, "magnetic_order": "none"}, "notes_on_the_results": {"notes": ["By Löwdin's projections, Cl1's p orbital along the axis of Vzz holds 1.94 electrons, and the two across it 1.94 each on average; Cl2's p orbital along the axis of Vzz holds 1.93 electrons, and the two across it 1.94 each on average. These counts move charge from anions to cations, so they compare only between sites with like neighbours, and to about 0.03 electron. In our tests an imbalance of under 0.2 electron followed the gradient poorly."]}, "run_times": {"this_property": ["r²SCAN+rVV10 single point with electric field gradients (8 atoms, 144 k-points): 19 s on 4 vCPUs (Intel Xeon).", "r²SCAN+rVV10 single point (8 atoms, 144 k-points): 24 s on 4 vCPUs (Intel Xeon).", "Together these used 2.9 vCPU-minutes."]}}